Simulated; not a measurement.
{"formula": "TiAs2", "space_group": "I4/mcm", "property": "Bader charges", "method": {"name": "r²SCAN, with Bader's analysis of the density", "program": "our DFT code", "known_error": "In our tests on over 100 crystals, our DFT code's and VASP's mean charges of an element differed by 0.01 e in the median, and by about 0.3 e at most, in perchlorates, where our DFT code's match a calculation with all the electrons."}, "notes": ["A Bader charge is not an oxidation state: in a salt it's usually smaller, and in an alloy it also counts how the atoms share the space.", "Our own script averages the atoms' charges, and gives any maximum of the density on a bond between two like atoms of a non-metal or metalloid to those atoms.", "Electrons between the atoms, as in an electride, count as an atom's unless the density has a maximum there."], "caution": "The crystal's structure or ground state is in some doubt; see the notes after the results.", "values": {"mean_charges_e": {"Ti": 1.47, "As": -0.74}, "mean_basin_volumes_Å3": {"Ti": 10.2, "As": 21.0}}, "structure": {"cell": {"a": 5.779, "c": 6.25}, "sites": [["Ti", "4a", 0, 0, 0.25], ["As", "8h", 0.1473, 0.6473, 0]], "relaxed_in": "r²SCAN", "starting_structure": "a calculated one from the Alexandria database"}, "ground_state": {"method": "r²SCAN", "program": "our DFT code", "energy_above_hull_meV_per_atom": 51, "magnetic_order": "none"}, "notes_on_the_results": {"notes": ["The remaining notes are on the crystal's structure and ground state.", "Another structure of this formula, one from the Materials Project in space group Pnnm, lies 39 meV per atom below the crystal."]}, "run_times": {"this_property": ["Our DFT code, r²SCAN single point with Bader charges (6 atoms, 864 k-points): 29 s on 4 vCPUs (Intel Xeon)."]}}